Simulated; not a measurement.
{"property": "capture of carriers at a defect's level", "host": "α-Al₂O₃", "formula": "Al2O3", "space_group": "R-3c", "defect": "an interstitial Cu", "symbol": "Cu_i", "level": "(+3/+2)", "series": ["Capture at the levels of Cu_i in α-Al₂O₃", "Capture at the (+3/+2) level of Cu_i in α-Al₂O₃, alone and with a neighbouring defect", "Capture at the (+3/+2) level of interstitials in α-Al₂O₃", "Capture at the (+3/+2) level of interstitial Cu, in several hosts"], "method": "Every value is calculated by DFT, and not measured, in our plane-wave PAW DFT code. Each is under its method's name: the screened hybrid HSE06; DD-r²SCAN, which is r²SCAN with a share of 1/ε∞ = 0.322 of unscreened exact exchange; the middle-range hybrid HISS; or plain r²SCAN, whose gap is too narrow. The cell has 190 sites, on r²SCAN's lattice, with one mean-value k-point and smooth cutoffs centred on 510 eV (HSE06 and HISS) and 540 eV (DD-r²SCAN and r²SCAN). Each charge's start came from a search of many sites, shapes and spins in r²SCAN and HSE06, on an earlier build. HSE06 relaxed those starts. To find two states that a downhill path joins, one charge's structure is then given the other charge and relaxed. Each method relaxed both states at those spins, and followed each along the line through the minima, with closed shells kept unpolarised. Lower electronic states were searched for at both minima's structures, and not at the other points. The points take a looser SCF tolerance than the default, which moved a test's energy by under 0.2 meV. Where the carrier leaves its orbital on the defect, the difference of the two curves is extended as a straight line. Levels have Kumagai and Oba's correction (Phys. Rev. B 89, 195205), and count from that method's own band edges. The ions beyond the cell are added, as a second vibration that a point charge displaces, to the relaxation energies, Huang–Rhys factors, light, barriers and cross-sections. Cross-sections follow Alkauskas, Yan and Van de Walle (Phys. Rev. B 90, 075202), on each method's anharmonic curves. All take HSE06's electron–phonon coupling with the bands within 26 meV of the edge, uncorrected for the cell's charge, and a point charge's Sommerfeld factor at HSE06's harmonic mean mass. That analysis is by our own code. There is no spin–orbit coupling, dispersion term, vibrational entropy or narrowing of the gap by vibrations.", "lab_check": {"result": "This kind missed most of the marks that were set before it was compared with measurements. Only its levels passed. The figures are HSE06's, mostly for Si, Ge and GaN, and no gate oxide or silicon nitride was checked.", "levels": "Passed in HSE06 and DD-r²SCAN, and missed in the other two. 55 of 57 were found, and missed by 0.13 eV on average (10% of the gap), and by up to 0.67. DD-r²SCAN's missed by 0.13, HISS's by 0.18 and r²SCAN's by 0.28. Differences within a host missed by 0.14 eV, which is 90% of their mean size, though those over 0.2 eV had the right sign in 93% of pairs. The only three in oxides (Ga₂O₃ and ZnO) were all about 0.4 eV too shallow (34 to 71% of their depth). HSE06's gaps of GaN and AlN are 8% too narrow, and the other hybrids' 5 to 16% too wide. Oxides' gaps may be further off.", "relaxation_energies": "Missed. 20 were too large by 0.17 eV on average (53% of the measured mean), as an offset and not a factor, and the other hybrids' were larger still. In GaN about 0.07 eV of that comes from how the measured ones are defined. Changes within a host were good to 28%, and those over 0.1 eV had the right sign in 96% of pairs. Ten phonon energies were 37% too low, largely as they leave out the ions beyond the cell.", "light": "Missed. All 16 energies were too low, by 0.45 eV on average (17%; DD-r²SCAN's missed by 12% and HISS's by 11%) and by up to 1.3 in ZnO, though changes over 0.2 eV within a host all had the right sign. Ten widths in GaN were within 11% on average, but their order was unreliable.", "cross_sections": "Missed badly. 30 of 44 got a value. The 16 that release under three times their relaxation energy were off by a median factor of 10, and by up to 10⁵. The other 14 were off by a median factor of about 6,000, and by up to 10¹⁰ or more, nearly all too low, as were all 7 at attractive centres.", "barriers": "Missed. The cross-sections' own had a value for only 11, which missed by 0.02 eV on average, or as much as their size. Of the 16 classical barriers on the curves, 8 were under 0.1 eV, and the rest were 0.12 to 2.3 eV. So a high barrier or a small cross-section here doesn't show that the real capture is slow."}, "known_error": "A random sample, of 69 levels of 25 defects, was repeated in HSE06 in a cell about twice as large, at one k-point. In gaps over 2 eV the levels moved by 0.3% of the gap on average, the relaxation energies by 1.5% of their mean and the barriers by 5% of theirs. In narrower gaps those were 1.3%, 7% and 27%, the last mostly in a few cases. Cross-sections typically moved under twofold, but at worst by over 10⁵ (in Ge). By the later, fuller set of those repeats, about one in nine distances between the minima, and one in seven Huang–Rhys factors, moved by 10% or more. Searching 26 crossings in all coordinates changed their barriers by about 20% of their mean, and lowered 5 by over 0.1 eV. In a small cell, VASP's HSE06 repeated 172 sums of the two relaxation energies to 0.3% of their mean in the wider gaps, and to 0.5% in the narrower. In one more it ended in another electronic state, and was 55% higher. A barrier that rests on an extended curve is rough. Searching 61 defects again, with three times the random moves, found a lower state at 7 of their 183 stable charges (4%).", "definitions": "Q is the mass-weighted distance along the straight line from the higher charge's minimum (x = 0) to the lower's (x = 1). A charge's relaxation energy is its energy at the other's structure above its own minimum. Its phonon energy is from the cell's curvature along Q about that minimum, and its Huang–Rhys factor counts the phonons in its relaxation. A barrier on the curves is the least classical energy at which the two states meet, with the carrier at its band's edge. Tunnelling or a crossing off the line can make a real activation energy far lower, and a repulsive centre's field adds to it. Marcus's is (released − λ)²/4λ, for the mean relaxation energy λ, where the two are within twofold. A capture is inverted if it releases more than the final charge's relaxation energy. Light's energies are vertical ones, between the level and that band's edge. They're given where they lie in the gap and both charges keep the carrier on the defect, and don't show that it glows. A width is at half height, for a Gaussian. It takes one vibration along the line for all those in the cell, and so is narrower than they would give wherever soft and stiff ones both take part. A cross-section is for direct capture by many phonons alone, into one final structure, and is the coefficient over √(3kT/m), with the density-of-states mass. It leaves out capture through excited or hydrogen-like states, other vibrations, Auger capture and light, so a real one can be far larger. The carrier is taken to be in its band, though many oxides trap holes by themselves. A host's atom between the sites, with an empty site beside it, has sometimes just swung aside by about 1 Å, with its bonds whole. A small v is a vacancy.", "band_gap_eV": {"HSE06": 8.11, "DD-r²SCAN": 10.15, "HISS": 9.45, "r²SCAN": 7.15}, "level_above_valence_band_eV": {"HSE06": 0.79, "DD-r²SCAN": 1.69, "HISS": 1.11, "r²SCAN": 0.48}, "distance_between_the_minima_u½Å": {"HSE06": 1.31, "DD-r²SCAN": 1.28, "HISS": 1.34, "r²SCAN": 1.21}, "longest_move_of_an_atom_Å": {"HSE06": 0.15, "DD-r²SCAN": 0.12, "HISS": 0.16, "r²SCAN": 0.12}, "part_of_each_relaxation_energy_from_ions_beyond_the_cell_eV": 0.39, "states": [{"charge": 3, "net_spin_μB": 2, "structure_in_HSE06": "One Cu lies between the sites, with 6 O at 1.91 Å and 2 Al at 2.28 Å.", "relaxation_energy_eV": {"HSE06": 1.19, "DD-r²SCAN": 1.3, "HISS": 1.29, "r²SCAN": 1.04}, "phonon_energy_meV": {"HSE06": 64, "DD-r²SCAN": 70, "HISS": 67, "r²SCAN": 64}, "Huang_Rhys_factor": {"HSE06": 16.0, "DD-r²SCAN": 17.0, "HISS": 17.0, "r²SCAN": 14.0}}, {"charge": 2, "net_spin_μB": 1, "structure_in_HSE06": "One Cu lies between the sites, with 6 O at 1.94 to 2.06 Å and 2 Al at 2.25 Å.", "relaxation_energy_eV": {"HSE06": 1.29, "DD-r²SCAN": 1.41, "HISS": 1.39, "r²SCAN": 1.19}, "phonon_energy_meV": {"HSE06": 66, "DD-r²SCAN": 72, "HISS": 68, "r²SCAN": 67}, "Huang_Rhys_factor": {"HSE06": 17.0, "DD-r²SCAN": 18.0, "HISS": 18.0, "r²SCAN": 16.0}}], "electron_capture": {"reaction": "Cu_i(+3) + e⁻ → Cu_i(+2)", "centre": "attractive", "energy_released_eV": {"HSE06": 7.32, "DD-r²SCAN": 8.46, "HISS": 8.33, "r²SCAN": 6.67}, "barrier_rests_on_an_extended_curve_in": "HSE06, DD-r²SCAN, HISS and r²SCAN", "barrier_on_the_curves_eV": {"HSE06": "over 2.5", "DD-r²SCAN": "over 2.5", "HISS": "over 2.5", "r²SCAN": "over 2.5"}, "Marcus's_barrier_eV": {"HSE06": "over 2.5", "DD-r²SCAN": "over 2.5", "HISS": "over 2.5", "r²SCAN": "over 2.5"}, "emitted_light_eV": {"HSE06": 6.03, "DD-r²SCAN": 7.05, "HISS": 6.95, "r²SCAN": 5.48}, "its_width_at_0_K_eV": {"HSE06": 0.73, "DD-r²SCAN": 0.82, "HISS": 0.76, "r²SCAN": 0.74}, "absorbed_light_that_frees_the_carrier_eV": {"DD-r²SCAN": 9.76}, "doubts_on_the_cross_section": "In HSE06 the capture releases over three times its relaxation energy, where one vibration gives far too little, and other routes usually take over. An attractive centre often captures much faster through its hydrogen-like states.", "direct_multiphonon_cross_section_at_300_K_cm²": {"HSE06": "under 1e-24", "DD-r²SCAN": "under 1e-24", "HISS": "under 1e-24", "r²SCAN": "under 1e-24"}, "in_HSE06": {"coupling_eV_per_u½Å": 0.12, "coupling_taken_at": "Cu_i(+2)", "Sommerfeld_factor_at_300_K": 30.0}}, "hole_capture": {"reaction": "Cu_i(+2) + h⁺ → Cu_i(+3)", "centre": "repulsive", "energy_released_eV": {"HSE06": 0.79, "DD-r²SCAN": 1.69, "HISS": 1.11, "r²SCAN": 0.48}, "barrier_on_the_curves_eV": {"HSE06": 0.04, "DD-r²SCAN": 0.03, "HISS": 0.01, "r²SCAN": 0.09}, "Marcus's_barrier_eV": {"HSE06": 0.04, "DD-r²SCAN": 0.02, "HISS": 0.01, "r²SCAN": 0.09}, "emitted_light_eV": {"DD-r²SCAN": 0.39}, "absorbed_light_that_frees_the_carrier_eV": {"HSE06": 2.08, "DD-r²SCAN": 3.1, "HISS": 2.5, "r²SCAN": 1.67}, "doubts_on_the_cross_section": "The coupling along the line is very weak, as it is where symmetry forbids it, so other vibrations, or a band just past the edge, may carry the capture. The coupling is that of one of several orbitals of nearly the same energy, so the carrier's own may differ. A point charge overstates the repulsion of so heavy or weakly screened a carrier.", "direct_multiphonon_cross_section_at_300_K_cm²": {"HSE06": "under 1e-24", "DD-r²SCAN": "under 1e-24", "HISS": "under 1e-24", "r²SCAN": "under 1e-24"}, "in_HSE06": {"coupling_eV_per_u½Å": 0.0002, "coupling_taken_at": "Cu_i(+3)", "Sommerfeld_factor_at_300_K": 5.9e-06}}, "agreement_between_methods": {"the_level_lies": {"in the gap's lower half": "HSE06, DD-r²SCAN, HISS and r²SCAN"}, "the_lower_barrier_on_the_curves_is": {"the hole's": "HSE06, DD-r²SCAN, HISS and r²SCAN"}, "the_electron's_capture_is": {"inverted": "HSE06, DD-r²SCAN, HISS and r²SCAN"}, "the_hole's_capture_is": {"not inverted": "HSE06, HISS and r²SCAN", "inverted": "DD-r²SCAN"}, "range_of_λ_among_the_hybrids_as_percent_of_its_mean": 9}, "atoms_in_HSE06": {"orbital_that_takes_the_carrier": "By Löwdin's projections at x = 0.5 and one k-point, which can make like atoms differ, it has 46% on Cu1 (mostly d), 16% on O4 (mostly p) and 16% on O1 (mostly p), and 1% on the half of the atoms that is furthest from the defect.", "bonds_and_near_distances_that_change_most_Å_from_+3_to_+2": ["O4–Al5 2.124 → 1.967", "O1–Al3 2.124 → 1.967", "O4–Cu1 1.914 → 2.062", "O1–Cu1 1.914 → 2.061", "O2–Al6 2.124 → 2.049", "Al4–O3 2.124 → 2.049"], "columns": "atom | place at x = 0, in Å from the defect's middle | move to x = 1, in Å | moments at x = 0 and 1, in μB | Bader charges likewise", "nearest_atoms": ["Cu1 | 0.00 0.00 0.00 | 0.00 0.00 0.00 | 1.02 0.70 | 1.36 1.11", "O1 | 0.76 -1.38 1.08 | 0.03 -0.12 0.09 | 0.14 0.00 | -1.54 -1.67", "O2 | -1.58 0.03 1.08 | -0.02 0.02 0.01 | 0.14 0.07 | -1.54 -1.61", "O3 | 1.58 -0.03 -1.09 | 0.02 -0.02 -0.01 | 0.14 0.07 | -1.54 -1.61", "O4 | -0.76 1.38 -1.08 | -0.03 0.12 -0.09 | 0.14 0.00 | -1.54 -1.67", "O5 | -0.82 -1.35 -1.09 | -0.03 -0.01 0.00 | 0.14 0.07 | -1.54 -1.61", "O6 | 0.82 1.35 1.09 | 0.03 0.01 0.00 | 0.14 0.07 | -1.54 -1.61", "Al1 | 0.00 0.00 -2.28 | -0.01 0.03 0.04 | 0.00 0.00 | 2.58 2.58", "Al2 | 0.00 0.00 2.28 | 0.01 -0.03 -0.04 | 0.00 0.00 | 2.58 2.58", "Al3 | -0.03 -2.80 2.46 | 0.03 0.01 -0.02 | 0.00 0.00 | 2.59 2.59", "Al4 | 2.41 -1.42 -2.46 | -0.02 0.02 0.03 | 0.00 0.00 | 2.59 2.59", "Al5 | 0.03 2.80 -2.46 | -0.03 -0.01 0.02 | 0.00 0.00 | 2.59 2.59", "Al6 | -2.41 1.42 2.46 | 0.02 -0.02 -0.03 | 0.00 0.00 | 2.59 2.59"]}, "curves_in_HSE06": {"columns": "x | Q in u½Å | the cell's energy in eV above its own minimum, of Cu_i(+3) | of Cu_i(+2). Brackets mark a point that the curve leaves out, as one charge's electrons are changing their state there or before it, and a dash one that wasn't obtained.", "points": ["-1.62 | -2.12 | 2.625 | –", "-1.22 | -1.60 | 1.419 | –", "-0.82 | -1.07 | 0.615 | –", "-0.41 | -0.54 | 0.149 | (1.541)", "0.00 | 0.00 | 0.000 | 0.892", "0.25 | 0.33 | 0.052 | 0.504", "0.50 | 0.65 | 0.206 | 0.223", "0.75 | 0.98 | 0.455 | 0.056", "1.00 | 1.31 | 0.796 | 0.000", "1.39 | 1.82 | 1.496 | 0.141", "1.81 | 2.37 | (2.103) | 0.605", "2.23 | 2.92 | – | 1.410", "2.66 | 3.48 | – | 2.616"]}, "host_crystal": {"primitive_cell_Å": ["-4.7596 0.0000 0.0000", "2.3798 -4.1219 0.0000", "-2.3798 1.3740 4.3321"], "supercell_matrix": [[-2, -3, -1], [0, 2, -1], [3, 0, -1]], "nearest_image_Å": 12.7, "means_over_directions_in_r²SCAN": {"optical_permittivity": 3.1, "static_permittivity": 10.1, "mean_longitudinal_optical_phonon_meV": 108}, "masses_of_one_band_and_valley_in_HSE06": {"electron": {"density_of_states": 0.38, "harmonic_mean": 0.38}, "hole": {"density_of_states": 2.1, "harmonic_mean": 0.9}}}, "run_times": ["HSE06 relaxation and search for lower electronic states in our DFT code, 3 runs (191 atoms): 25 to 37 s each on one H100.", "HSE06 in our DFT code: both charges' relaxations, the points of both curves, and the searches for lower electronic states (191 atoms): 222 s on one H100.", "HSE06 relaxation of the perfect supercell, and band edges in the primitive cell, in our DFT code (190 atoms): 22 s on one H200.", "HSE06 electron–phonon couplings with the band edges in our DFT code (191 atoms): 140 s on one H100.", "DD-r²SCAN in our DFT code: both charges' relaxations, the points of both curves, and the searches for lower electronic states (191 atoms): 298 s on one H100.", "DD-r²SCAN relaxation of the perfect supercell, and band edges in the primitive cell, in our DFT code (190 atoms): 14 s on one H200.", "HISS in our DFT code: both charges' relaxations, the points of both curves, and the searches for lower electronic states (191 atoms): 264 s on one H100.", "HISS relaxation of the perfect supercell, and band edges in the primitive cell, in our DFT code (190 atoms): 28 s on one H200.", "r²SCAN in our DFT code: both charges' relaxations, the points of both curves, and the searches for lower electronic states (191 atoms): 816 s on 32 vCPUs (Intel Xeon 6975P-C).", "r²SCAN relaxation of the perfect supercell, and band edges in the primitive cell, in our DFT code (190 atoms): 12 s on 32 vCPUs (AMD EPYC)."]}